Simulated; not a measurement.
{"kind": "a ferroelectric domain wall's energy and its barrier to moving", "material": "HfO₂", "phase": "the polar orthorhombic phase (Pca2₁), with its long axis a, its polar and spacer layers of oxygen stacked along b, and its polar axis c. Its non-polar parent is taken as the cubic fluorite", "condition": "a bulk crystal strained across its polar axis, by −3% along a and 0% along b, with c relaxed, as in a film", "wall": "180° wall on (010), with the tetragonal pattern kept and the polar layers in register", "domains": "B is A under the operation (−a,b,−c) about a cation's site of the cubic fluorite. The tetragonal pattern is the oxygen columns' alternating shift along a.", "route": "As the wall moves, each oxygen stays within its own tetrahedron of cations.", "method": "Plane-wave PAW DFT at 0 K, with no applied field and no zero-point energy, in our DFT code, whose builds are named with the runs below. The main method is r²SCAN+rVV10, on whose forces the structures were relaxed. The periodic cell has 132 sites and two walls, and is 55 Å long. Its first two vectors are the single domain's, and its third was free, under that domain's own stress, so that the energies are enthalpies. The two domains were joined at a plane and relaxed, from 1 start. The learned potential PET-MAD then relaxed 15 shaken or shifted copies of one wall, and DFT tried 2 of the other forms that it found. The step is a climbing elastic band of 7 images, on which one wall moves by 5.02 Å to its next like place, everywhere at once. PET-MAD relaxed 6 starting paths, and DFT 2 of them, with steps that the potential proposed. For those starts and steps, a rough term for long-range electric fields was added to the potential. All that was done again in r²SCAN and PBEsol, each from its own relaxed crystal. The values in LDA and HSE06 are single points on the main method's structures, stretched to each one's own lattice, which tend to agree better than separate relaxations would. At this wall the LDA can favour the form halfway through a step, where it usually has no point. So its barriers, which count from a band's ends, can lie far under its highest climbs, as they did by 21 to 69% in three alloys that are rich in Zr. Our DFT code's energies are on a 4×4×1 k-mesh through Γ, where the relaxations had it shifted, at a cutoff of 540 eV (510 in HSE06). Its search for lower electronic states was on for each of those points, which were closed shells, without spin. A real wall moves far more easily, by small nuclei and with the help of heat.", "numerical_checks": "In a few early wurtzites and PbTiO₃, VASP's wall energies and barriers on the same structures lay within 3% of these. In 19 walls a search three times as wide changed no energy by over 0.1%, and lowered no barrier by over 3.4 mJ/m² (7%). In short cells of 17 wurtzites and PbTiO₃ the RPA's wall energies lay 3 to 14% over r²SCAN's, and its barriers within 9%. In AgI, CuI and CuBr its energies were 25 to 290% higher, and its barriers up to 41%. In nine fluorites its energies lay within 3%, but for the Pbca wall's, which were about 10 mJ/m² (35 to 71%) lower, and its barriers were up to 54% higher. In longer cells GaN's values moved by under 1%, and the energy and barrier of PbTiO₃'s 90° wall by 1.5 and 11%.", "series": ["The 180° wall on (010), with the tetragonal pattern kept and the polar layers in register, moving so that each oxygen stays within its own tetrahedron of cations, in bulk HfO₂ that is strained across its polar axis, changing the strain along a"], "lab_check": "No measured wall energy, barrier or binding energy was found for HfO₂ or ZrO₂, so these values are unchecked. Of the first twelve 180° walls calculated in Hf₀.₅Zr₀.₅O₂, the main method's lowest is the one that is locally Pbca, which is the one that has been imaged (PMC8814215). That is a weak test, since earlier calculations agree. A preprint's line scans find more La at two of HfO₂'s walls than in the domains (arXiv:2603.15041), and our mark, set beforehand, was that La paired with a vacancy binds by over 0.05 eV at more than half of the walls. It does so at four of the six that were calculated, one of them by only 0.07 eV, and the other two give no binding, since the vacancy hops. That too is weak, as it tests only a sign, and our rule for telling a hop was settled after those runs.", "wall_energy_mJ_per_m2": {"r²SCAN+rVV10": 453.6, "r²SCAN": 438.2, "PBEsol": 411.0, "LDA": 402.0, "HSE06": 411.4}, "energy_of_the_higher_form_that_the_plain_join_relaxed_to_mJ_per_m2": {"r²SCAN+rVV10": 463.4, "LDA": 462.3, "HSE06": 422.5}, "barrier_to_one_step_mJ_per_m2": {"r²SCAN+rVV10": 41.4, "r²SCAN": 38.7, "PBEsol": 44.0, "LDA": 69.1, "HSE06": 36.4}, "agreement": "The methods agree on the sign of the wall's energy, and span 11% of the largest value. The methods agree on the sign of the barrier, and span 47% of the largest value.", "frame": "The wall lies in the xy plane, with the domain A above it and B below, and a step moves it upwards, so that B grows. From the non-polar parent, A's cations are shifted against its anions towards +x, and B's towards −x, and at a 90° wall both towards +z as well. A row is a line of atoms along x.", "in_r²SCAN+rVV10": {"single_domain": {"lattice_Å": {"a": 5.074, "b": 5.018, "c": 5.092}, "tensile_stress_GPa": {"a": -12.3, "b": -4.1, "c": 0.0}, "change_of_polarisation_as_the_wall_passes_by_Berry_phases_µC_per_cm2": 116.4}, "expansion_across_the_wall_pm": 5, "offset_of_A's_cation_lattice_from_B's_along_x_and_y_pm": [-8, 0], "rows_across_the_wall": {"columns": "element, height above the wall (Å), shift along x (Å) from the middle of its four cations in the cubic parent", "rows": ["O -7.5 0.014", "O -7.5 0.013", "O -5.0 0.472", "O -5.0 0.537", "O -2.5 0.094", "O -2.5 -0.009", "O 0.0 0.000", "O 0.0 0.001", "O 2.5 -0.094", "O 2.5 0.009", "O 5.0 -0.472", "O 5.0 -0.538", "O 7.5 -0.014", "O 7.5 -0.012"]}, "bonds_and_charges": {"about": "An ion's neighbours are the counter-ions within 1.27 times the mean of its three shortest bonds.", "in_a_domain": {"O": {"least_and_most_Bader_charge": [-1.37, -1.36]}, "Hf": {"ions_by_number_of_neighbours": {"7": 4}, "shortest_mean_longest_bond_Å": [2.023, 2.129, 2.211], "least_and_most_Bader_charge": [2.73, 2.73]}}, "within_2.9_Å_of_the_wall": {"O": {"least_and_most_Bader_charge": [-1.38, -1.36]}, "Hf": {"ions_by_number_of_neighbours": {"8": 4}, "shortest_mean_longest_bond_Å": [2.063, 2.201, 2.408], "least_and_most_Bader_charge": [2.74, 2.74]}}, "the_same_at_the_top_of_the_step": {"Hf": {"ions_by_number_of_neighbours": {"7": 4, "8": 2}, "shortest_mean_longest_bond_Å": [1.993, 2.163, 2.501], "least_and_most_Bader_charge": [2.73, 2.75]}, "O": {"least_and_most_Bader_charge": [-1.38, -1.35]}}}, "step": {"wall's_area_in_the_cell_Å2": 25.8, "images'_energies_meV": [0, 16, 54, 67, 45, 23, 67, 28, 0], "share_of_the_step's_dipole_by_formal_charges": [0.0, 0.06, 0.16, 0.24, 0.38, 0.54, 0.75, 0.91, 1.0], "furthest_move": "O, by 0.72 Å", "order": "The cell's 4 moving rows go one after another.", "field_that_would_tilt_every_image_below_the_start_to_first_order_MV_per_cm": 3.7}}, "in_r²SCAN": {"lattice_Å": {"a": 5.089, "b": 5.03, "c": 5.105}, "tensile_stress_GPa": {"a": -12.0, "b": -3.9, "c": 0.0}, "change_of_polarisation_as_the_wall_passes_by_Berry_phases_µC_per_cm2": 113.8}, "in_PBEsol": {"lattice_Å": {"a": 5.071, "b": 5.018, "c": 5.092}, "tensile_stress_GPa": {"a": -11.7, "b": -3.9, "c": 0.0}, "change_of_polarisation_as_the_wall_passes_by_Berry_phases_µC_per_cm2": 117.0}, "band_edges": {"about": "On the k-mesh, with the potentials lined up in the middles of the domains.", "r²SCAN+rVV10": {"gap_of_a_single_domain_eV": 4.926, "gap_of_the_cell_with_walls_eV": 4.837, "shifts_of_its_valence_and_conduction_edges_eV": [0.09, 0.0]}, "HSE06": {"gap_of_a_single_domain_eV": 6.069, "gap_of_the_cell_with_walls_eV": 5.968, "shifts_of_its_valence_and_conduction_edges_eV": [0.1, 0.0]}}, "structure_in_r²SCAN+rVV10": {"about": "The atoms within 5.5 Å of the plane where the domains were joined, in Å.", "cell": [[5.092, 0.0, 0.0], [0.0, 5.074, 0.0], [-0.121, 0.0, 55.318]], "atoms": ["O 1.423 1.111 -5.118", "O 3.970 1.409 -5.118", "O 1.321 3.598 -4.944", "O 3.867 3.997 -4.944", "Hf 0.005 2.517 -3.774", "Hf 2.551 0.003 -3.774", "O 1.285 1.475 -2.516", "O 3.831 1.046 -2.517", "O 1.285 4.042 -2.516", "O 3.832 3.552 -2.516", "Hf 0.018 0.003 -1.259", "Hf 2.564 2.517 -1.259", "O 1.145 1.111 0.085", "O 3.692 1.409 0.085", "O 1.248 3.597 -0.088", "O 3.794 3.997 -0.088", "Hf -0.085 2.637 1.193", "Hf 2.461 -0.117 1.193", "O 0.749 1.819 2.840", "O 3.295 0.701 2.840", "O 0.683 4.367 2.187", "O 3.229 3.227 2.187", "Hf -0.020 0.140 3.863", "Hf 2.526 2.380 3.863", "O 1.234 1.197 5.234", "O 3.780 1.323 5.234", "O 1.235 3.727 4.832", "O 3.781 3.867 4.832"]}, "run_times": ["r²SCAN+rVV10 relaxation of the unit cell in our DFT code, with starts or steps proposed by the learned potential PET-MAD, and its Berry phases, 2 runs (12 atoms): 73 to 250 s each on 8 vCPUs (AMD EPYC, Intel Xeon).", "r²SCAN+rVV10 relaxations and elastic bands of a clean wall in our DFT code, with starts or steps proposed by the learned potential PET-MAD and a rough term for long-range fields (132 atoms): 6,726 s on 16 vCPUs (AMD EPYC).", "r²SCAN+rVV10 single points in our DFT code, with a search for lower electronic states (132 atoms): 1,959 s on 16 vCPUs (Intel Xeon).", "LDA relaxation of the unit cell in our DFT code, with starts or steps proposed by the learned potential PET-MAD, and its Berry phases, 2 runs (12 atoms): 55 to 167 s each on 8 vCPUs (AMD EPYC, Intel Xeon).", "LDA single points in our DFT code, with a search for lower electronic states (132 atoms): 453 s on 16 vCPUs (Intel Xeon).", "HSE06 relaxation of the unit cell in our DFT code, with starts or steps proposed by the learned potential PET-MAD, 2 runs (12 atoms): 63 to 138 s each on 8 vCPUs (AMD EPYC, Intel Xeon).", "HSE06 single points in our DFT code, with a search for lower electronic states (132 atoms): 9,717 s on 32 vCPUs (Intel Xeon).", "r²SCAN relaxation of the unit cell in our DFT code, with starts or steps proposed by the learned potential PET-MAD, and its Berry phases, 2 runs (12 atoms): 61 to 193 s each on 8 vCPUs (AMD EPYC, Intel Xeon).", "r²SCAN relaxations and elastic bands of a clean wall in our DFT code, with starts or steps proposed by the learned potential PET-MAD and a rough term for long-range fields (132 atoms): 4,982 s on 16 vCPUs (Intel Xeon).", "r²SCAN single points in our DFT code, with a search for lower electronic states (132 atoms): 856 s on 16 vCPUs (AMD EPYC).", "PBEsol relaxation of the unit cell in our DFT code, with starts or steps proposed by the learned potential PET-MAD, and its Berry phases, 2 runs (12 atoms): 63 to 223 s each on 8 vCPUs (AMD EPYC, Intel Xeon).", "PBEsol relaxations and elastic bands of a clean wall in our DFT code, with starts or steps proposed by the learned potential PET-MAD and a rough term for long-range fields (132 atoms): 18,446 s on 16 vCPUs (Intel Xeon).", "PBEsol single points in our DFT code, with a search for lower electronic states (132 atoms): 275 s on 16 vCPUs (AMD EPYC)."]}